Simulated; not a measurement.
{"formula": "EuAg2Si2", "space_group": "I4/mmm", "property": "electric field gradients and quadrupole couplings", "method": {"name": "r²SCAN", "program": "dft", "known_error": "In our tests on 74 crystals, none a known magnet or with a U, 83 quadrupole couplings lay typically 10% from the measured ones, but small ones can be far off, and in four salts with nearly degenerate d orbitals Fe's Mössbauer splittings were mostly 1.6 to 3 times too large."}, "notes": ["The gradients are for atoms at rest. Vzz is the tensor's principal value of largest size. A coupling is the size of eQVzz/h, for the isotope's tabulated quadrupole moment Q (Stone, IAEA, INDC(NDS)-0833, 2021).", "Spin–orbit coupling is left out, which can move the gradients at and beside Eu. In our tests it moved some heavy elements' by next to nothing, and Bi's in Bi₂Se₃ by over half.", "We haven't compared a gradient at Eu with measurement, so the known error doesn't cover it.", "The gradients are those of the magnetic state, whose order, uneven filling of the orbitals or slight distortion can give a site a gradient or an asymmetry that the structure's symmetry forbids. Where it makes a site's atoms differ, the largest is given. An NQR line leaves out the hyperfine field of that order, which would split it.", "The remaining notes are on the crystal's structure and ground state.", "r²SCAN puts Eu's filled 4f levels too high, which narrows the gap of a compound of divalent Eu or closes it, and its volume can be 5% too small.", "r²SCAN can choose the wrong magnetic order in a metal."], "caution": "Some of these results are doubtful; see the notes after them.", "structure": {"cell": {"a": 4.279, "c": 10.599}, "sites": [["Eu", "2a", 0, 0, 0], ["Ag", "4d", 0, 0.5, 0.25], ["Si", "4e", 0, 0, 0.3913]], "relaxed_in": "r²SCAN", "starting_structure": "a measured one from the Crystallography Open Database"}, "values": {"sites": {"Eu": {"Vzz_1e21_V_per_m2": 4.98, "asymmetry": 0.1, "Vzz_axis": "along c", "isotope": "151Eu", "quadrupole_coupling_size_MHz": 109, "highest_NQR_line_MHz": 32.6}, "Ag": {"Vzz_1e21_V_per_m2": -2.41, "asymmetry": 0.01}, "Si": {"Vzz_1e21_V_per_m2": 0.24, "asymmetry": 0.18}}}, "ground_state": {"method": "r²SCAN", "program": "dft", "energy_above_hull_meV_per_atom": 0, "magnetic_order": "antiferromagnetic"}, "notes_on_the_results": {"notes": ["At Ag and Si, a coarser mesh of k-points may change the gradient by up to a quarter, or by 0.04 × 10²¹ V/m² where it is small."]}, "run_times": {"this_property": ["r²SCAN single point with electric field gradients, 2 runs (10 atoms, spin-polarised): 42 s (972 k-points) and 99 s (2,304 k-points) on 16 vCPUs (AMD EPYC)."]}}